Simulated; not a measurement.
{"material": "amorphous Si₂₆As₁₄Ge₁₂Te₄₈", "nominal_atomic_percent": {"As": 14.0, "Ge": 12.0, "Si": 26.0, "Te": 48.0}, "how_its_cells_were_made": "A learned potential (a NEP) cooled 6 melts of about 100 atoms (starting temperature 1200 K) at 0.7 K/ps, under 0.3 GPa, and another, PET-MAD, annealed them. VASP, in r²SCAN+rVV10 without spin, then relaxed each glass's atoms and volume at 0 K. The melts were cooled under a load, which was chosen to bring six trial glasses near their measured densities. So fast a quench leaves more disorder than a real glass has, and the composition may really crystallise or unmix.", "cell": "Number 5 of 6. One cell's values scatter about the glass's.", "atoms_in_the_cell": {"As": 14, "Ge": 12, "Si": 26, "Te": 48}, "structure": {"method": "A learned potential's quench, last relaxed in r²SCAN+rVV10 by our DFT code.", "cubic_cell_side_angstrom": 14.726, "positions_angstrom": {"As": [[3.88, 8.25, 3.62], [6.53, 12.42, 0.34], [2.65, 10.17, 4.65], [13.97, 3.66, 0.8], [11.86, 8.38, 5.94], [2.1, 9.64, 8.59], [1.58, 2.63, 4.39], [11.97, 6.98, 1.17], [0.55, 9.19, 5.46], [5.92, 13.01, 12.72], [0.29, 0.44, 6.85], [10.08, 3.65, 1.06], [5.53, 14.53, 10.17], [9.87, 9.96, 3.02]], "Ge": [[0.37, 4.19, 2.85], [1.61, 9.08, 12.21], [10.08, 2.93, 13.26], [4.14, 5.05, 8.64], [5.16, 14.35, 1.29], [14.71, 4.14, 8.24], [0.87, 4.39, 5.96], [8.42, 4.58, 10.06], [8.76, 5.91, 2.86], [1.96, 9.14, 0.06], [8.46, 13.85, 14.5], [6.08, 1.9, 4.81]], "Si": [[5.54, 12.79, 4.85], [2.13, 7.67, 2.13], [9.77, 7.94, 1.77], [12.01, 9.71, 3.95], [12.9, 0.64, 7.93], [5.06, 9.36, 11.51], [8.75, 2.1, 2.3], [3.72, 2.87, 9.45], [0.55, 1.72, 0.64], [14.2, 5.71, 4.46], [6.24, 8.26, 0.69], [11.23, 12.04, 6.73], [13.89, 12.23, 9.58], [4.98, 9.71, 2.13], [9.64, 8.97, 5.18], [1.31, 7.8, 7.26], [6.84, 1.56, 11.07], [12.08, 2.42, 1.5], [12.96, 8.11, 14.02], [0.3, 7.72, 3.61], [3.62, 10.17, 6.82], [13.26, 8.57, 2.38], [10.77, 6.2, 11.72], [3.95, 8.49, 9.59], [14.5, 1.08, 4.48], [7.75, 11.97, 11.57]], "Te": [[0.37, 14.53, 2.36], [3.3, 11.22, 1.03], [7.76, 13.35, 9.41], [12.94, 14.46, 10.27], [7.51, 9.54, 10.92], [8.63, 2.92, 4.67], [2.85, 2.57, 0.04], [2.64, 5.21, 1.99], [4.66, 7.69, 13.44], [5.46, 8.56, 7.5], [3.79, 13.95, 3.51], [8.93, 10.96, 6.62], [10.28, 6.26, 9.24], [0.18, 6.89, 13.0], [3.93, 11.55, 11.85], [10.75, 14.52, 6.89], [11.38, 8.64, 12.1], [7.42, 14.36, 5.3], [14.14, 6.69, 8.56], [12.01, 10.75, 8.76], [9.64, 14.4, 2.06], [6.68, 5.65, 8.43], [0.81, 12.7, 7.67], [12.35, 4.48, 12.5], [12.68, 12.05, 4.64], [3.36, 14.65, 14.14], [9.91, 12.45, 12.83], [4.44, 12.5, 7.1], [14.45, 0.76, 13.24], [8.91, 2.03, 9.71], [12.32, 3.11, 8.05], [8.46, 5.33, 12.63], [13.99, 10.18, 0.51], [2.92, 6.36, 10.49], [8.5, 8.85, 14.48], [3.0, 6.0, 6.33], [11.98, 0.36, 14.65], [4.96, 1.25, 8.0], [6.28, 6.0, 1.75], [8.18, 7.0, 5.3], [12.15, 2.04, 4.05], [11.71, 5.95, 4.85], [7.38, 1.39, 13.55], [6.64, 10.85, 3.66], [6.19, 2.05, 2.0], [14.71, 11.37, 11.83], [1.29, 2.77, 10.12], [5.1, 3.38, 11.52]]}}, "density": {"method": "The volume that VASP's r²SCAN+rVV10 gave after the learned potential's quench.", "known_error": "It was about 4% under the measured density in 32 chalcogenide glasses and films.", "g_per_cm3": 4.56}, "thermal_conductivity": {"method": "Calculated by the harmonic theory of Allen and Feldman, in r²SCAN+rVV10 without spin, by our plane-wave PAW DFT code. That relaxed the cell's atoms again at its volume, to 0.003 eV/Å, and found its force constants by perturbation theory, at 300 eV and Γ. They were interpolated to 4×4×4 wavevectors. The long-ranged forces of the Born charges are left out in this cell, where the filled and empty levels at that k-point, which may be a defect's, lie within 0.5 eV, and the levels there are smeared by 0.05 eV. A mode's diffusivity sums its couplings to the others by the heat flux, and we gave that sum's delta function a Gaussian's standard deviation of 0.4 meV, which is four spacings of the lower half of the modes. The modes have Bose–Einstein statistics, and the structure is frozen at every temperature. Anharmonicity, the long free paths of sound waves, any electrons' heat and a film's interfaces are left out.", "known_error": "It usually reads low, and it failed its check on changes. For about 35 chalcogenide glasses and films at room temperature, it gave a median of about 0.75 of the measured value, and 0.6 to 1.15 for eight in ten. Most bulk selenides read about 0.7, as did Ge₂Sb₂Te₅, the best-measured film, while one laboratory's films and two Te-rich glasses mostly read high. It followed the changes among bulk Ge–Ga–Se glasses, but among like tellurides it did worse than assuming none. Other temperatures are unchecked, and many such glasses soften or crystallise below 600 K.", "at_300_k_w_per_m_k": 0.129, "along_x_y_and_z_at_300_k_w_per_m_k": [0.133, 0.128, 0.126], "by_temperature_w_per_m_k": {"100 K": 0.118, "150 K": 0.124, "200 K": 0.127, "250 K": 0.128, "300 K": 0.129, "400 K": 0.13, "500 K": 0.131, "600 K": 0.131}}, "run_times": ["r²SCAN+rVV10 relaxation, perturbation theory and Allen–Feldman sums in our DFT code (100 atoms): 886 s on 16 vCPUs (AMD EPYC)."]}